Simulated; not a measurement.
{"formula": "BaCaCu2Ga2", "space_group": "P-3m1", "property": "electric field gradients and quadrupole couplings", "method": {"name": "r²SCAN", "program": "dft", "known_error": "In our tests on 74 crystals, 83 quadrupole couplings of various elements lay typically 10% from the measured ones, and within 25% four times in five, though small ones can be far off."}, "notes": ["The gradients are for atoms at rest. Vzz is the tensor's principal value of largest size. A coupling is the size of eQVzz/h, for the isotope's tabulated quadrupole moment Q (Stone, IAEA, INDC(NDS)-0833, 2021)."], "caution": "Some of these results are doubtful; see the notes after them.", "values": {"sites": {"Ba": {"Vzz_1e21_V_per_m2": -13.2, "asymmetry": 0.0, "isotope": "137Ba", "quadrupole_coupling_size_MHz": 75.4, "highest_NQR_line_MHz": 37.7}, "Ca": {"Vzz_1e21_V_per_m2": 0.48, "asymmetry": 0.0, "isotope": "43Ca", "quadrupole_coupling_size_MHz": 0.473, "highest_NQR_line_MHz": 0.101}, "Cu": {"Vzz_1e21_V_per_m2": 3.77, "asymmetry": 0.0, "Vzz_axis": "along c", "isotope": "63Cu", "quadrupole_coupling_size_MHz": 20.1, "highest_NQR_line_MHz": 10.0}, "Ga": {"Vzz_1e21_V_per_m2": 9.45, "asymmetry": 0.0, "isotope": "69Ga", "quadrupole_coupling_size_MHz": 39.1, "highest_NQR_line_MHz": 19.5}}}, "structure": {"cell": {"a": 4.409, "c": 8.255}, "sites": [["Ba", "1a", 0, 0, 0], ["Ca", "1b", 0, 0, 0.5], ["Cu", "2d", "1/3", "2/3", 0.302], ["Ga", "2d", "1/3", "2/3", 0.7036]], "relaxed_in": "r²SCAN", "starting_structure": "a calculated one from the Alexandria database"}, "ground_state": {"method": "r²SCAN", "program": "dft", "energy_above_hull_meV_per_atom": 79, "magnetic_order": "none"}, "notes_on_the_results": {"notes": ["By Löwdin's projections, Cu's d orbitals hold 9.72 electrons, and dxy + dx²−y² − (dxz + dyz)/2 − dz² is −0.04, with z along the axis of Vzz. These counts move charge from anions to cations, so they compare only between sites with like neighbours, and to about 0.03 electron. A positive imbalance makes Vzz more positive, but uneven p orbitals, which aren't counted, often outweigh it.", "At Ba, Ca and Ga, a coarser mesh of k-points may change the gradient by up to a quarter, or by 0.04 × 10²¹ V/m² where it is small."]}, "run_times": {"this_property": ["r²SCAN single point with electric field gradients (6 atoms, 3,630 k-points): 12 s on 16 vCPUs (AMD EPYC).", "r²SCAN single point with electric field gradients (6 atoms, 1,800 k-points): 42 s on 4 vCPUs (Intel Xeon).", "r²SCAN single point (6 atoms, 726 k-points): 21 s on 4 vCPUs (Intel Xeon).", "Together these used 7.4 vCPU-minutes."]}}